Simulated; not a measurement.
{"formula": "Sr4CaMn2O6S2", "space_group": "P-4m2", "property": "band gap", "method": {"name": "HSE06, without phonons or spin–orbit coupling", "program": "dft", "known_error": "In our tests on 44 magnetic insulators of 3d metals, HSE06 missed the measured gap, mostly an edge of absorption, by 0.7 eV on average, and was usually too wide."}, "notes": ["The least direct gap is taken within one spin.", "HSE06's band edges were sought on its k-mesh, at points where the ground state's bands lie at or near their edges, and where its own levels pointed to a narrower gap. So a place that symmetry doesn't fix is usually taken from those bands, and is only rough.", "HSE06 can hold up moments and open a false gap in a compound that is really a metal, as many with one d electron or a mixed valence are.", "Coordinates of k are in the reciprocal axes of the conventional cell.", "The remaining notes are on the crystal's structure and ground state.", "Without a U, r²SCAN can turn an insulating oxide or halide with moments into a metal.", "r²SCAN can give a metal moments that are too large, or that the real one lacks, and can choose the wrong order."], "caution": "The crystal's structure or ground state is in some doubt; see the notes after the results.", "structure": {"cell": {"a": 3.86, "c": 16.893}, "sites": [["Sr", "2g", 0, 0.5, 0.2041], ["Sr", "2g", 0, 0.5, 0.4199], ["Ca", "1a", 0, 0, 0], ["Mn", "2g", 0, 0.5, 0.6821], ["O", "2e", 0, 0, 0.3015], ["O", "2f", 0.5, 0.5, 0.3017], ["O", "2g", 0, 0.5, 0.5652], ["S", "2g", 0, 0.5, 0.8882]], "relaxed_in": "r²SCAN", "starting_structure": "a calculated one from the Materials Project"}, "values": {"band_gap_eV": 0.76, "gap_type": "indirect", "valence_top_at": "near k = (0.17, 0.17, 0)", "conduction_bottom_at": "Γ", "least_direct_gap_eV": 0.95, "least_direct_gap_at": "Γ"}, "ground_state": {"method": "r²SCAN", "program": "dft", "energy_above_hull_meV_per_atom": 93, "band_gap_eV": 0.0, "magnetic_order": "ferromagnetic", "kind_of_order_is_decided_in_this_method": false}, "notes_on_the_results": {"notes": ["Both edges belong to the majority spin.", "The structure was relaxed as a metal's, since r²SCAN leaves it no gap.", "The remaining notes are on the crystal's structure and ground state.", "The magnetic order is undecided, since the lowest states are too close to rank with confidence.", "The ground state's Fermi level lies about 0.8 eV above a gap of about 0.4 eV, with 2 electrons between them for every 15 atoms."]}, "run_times": {"this_property": ["HSE06 single point with band energies, 2 runs (15 atoms, 98 k-points, spin-polarised): 1.7 min (bands at 4 k-points) and 2.1 min (bands at 5 k-points) on 16 vCPUs (AMD EPYC).", "HSE06 single point with band energies (15 atoms, 98 k-points, bands at 4 k-points, spin-polarised): 2.0 min on 32 vCPUs (AMD EPYC).", "PBEsol+U single point, 2 runs (15 atoms, 16 k-points, spin-polarised): 9 to 10 s each on 4 vCPUs (AMD EPYC).", "PBEsol+U search for the lowest filling of the orbitals (15 atoms, 16 k-points, spin-polarised, light settings): 18 s on 4 vCPUs (AMD EPYC).", "Together these used 2.1 vCPU-hours."]}}